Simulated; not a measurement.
{"series": "X–H + H in a bond of the channel → bare X + H₂, in a cell of charge −1 (X is the site's own atom), at the dangling bond that H110 leaves in a stack of SiO₂ on Si(001) (model 3), and in stacks of the same bonding, by the channel's share of Ge", "what_changes": "the channel's share of Ge", "about": "These values are gathered from the members' own records, and the series may have further members that aren't given here. A pair of members is compared in the methods that have both. The methods disagree on it if two put it in opposite orders, each by more than any stated margin, and it's otherwise too close to tell if one is within that margin. Signs are counted likewise. A percentage is null where the mean size is within the margin. Agreement between methods doesn't show that they're right.", "quantities": [{"quantity": "the barrier from the start, in eV", "methods_and_checks": [{"for": ["0%: a dangling bond on Si, backed by three Si, with Si"], "about": "Plane-wave PAW DFT, with waves that fade out about a cutoff of 510 eV and end at 561, the one k-point (¼, ¼, ¼) and 0.01 eV of Gaussian smearing. A learned potential proposed each route, and r²SCAN and HSE06 each relaxed its ends and its elastic band, unless a member's note says otherwise. The other hybrids are single points on HSE06's path, and the other functionals on r²SCAN's. Each member has its own lowest route, so the partner atoms can differ, as well as what the series changes. A route has a start and an end. Each is this route's own local minimum, with the reactants or the products side by side, and their lowest form can lie well under it. A site alone was relaxed once from the clean stack's structure, with no search for lower forms. Against 10 measured activation energies of H₂'s reaction with dangling bonds and of the H's loss, with zero-point terms, HSE06 was 0.35 eV off on average (16% of their size). That missed our marks, but beat predicting no change between like cases. The others' mean misses were: HISS 0.36 eV (17%), r²SCAN 0.39 eV (18%). At the Si and Ge of a channel, its barriers counted from H₂ in the gas were on average 0.33 eV too low (21%), and its energies to free an H atom 0.48 eV too high (18%). Some of the measured barriers count from H₂ dissolved in the oxide, which could move that first error by 0.1 eV (6%) either way. Those are all in Si, SiGe, SiC or SiO₂, and no other material's, passivant's or step's energy was checked. For SiO₂ on Si(001) (model 3), the HSE06 barrier for holes from Si into amorphous SiO₂, as a mean over its interfaces, is 0.69 eV (15%) under the median of 4 laboratories' measurements. For SiO₂ on Si(001) (model 3), the HSE06 barrier for electrons from the valence edge of Si into amorphous SiO₂, as a mean over its interfaces, is 0.55 eV (13%) under the median of 2 laboratories' measurements. On SiO₂ on Si(001) (model 3): The disorder of so small a cell leaves a built-in field of about 0.5 V/nm in the film, in HSE06, which shifts its levels with depth."}, {"for": ["25%: a dangling bond on Si, backed by three Si, with Si₀.₇₅Ge₀.₂₅"], "about": "Plane-wave PAW DFT, with waves that fade out about a cutoff of 510 eV and end at 561, the one k-point (¼, ¼, ¼) and 0.01 eV of Gaussian smearing. A learned potential proposed each route, and r²SCAN and HSE06 each relaxed its ends and its elastic band, unless a member's note says otherwise. The other hybrids are single points on HSE06's path, and the other functionals on r²SCAN's. Each member has its own lowest route, so the partner atoms can differ, as well as what the series changes. A route has a start and an end. Each is this route's own local minimum, with the reactants or the products side by side, and their lowest form can lie well under it. A site alone was relaxed once from the clean stack's structure, with no search for lower forms. Against 10 measured activation energies of H₂'s reaction with dangling bonds and of the H's loss, with zero-point terms, HSE06 was 0.35 eV off on average (16% of their size). That missed our marks, but beat predicting no change between like cases. The others' mean misses were: HISS 0.36 eV (17%), r²SCAN 0.39 eV (18%). At the Si and Ge of a channel, its barriers counted from H₂ in the gas were on average 0.33 eV too low (21%), and its energies to free an H atom 0.48 eV too high (18%). Some of the measured barriers count from H₂ dissolved in the oxide, which could move that first error by 0.1 eV (6%) either way. Those are all in Si, SiGe, SiC or SiO₂, and no other material's, passivant's or step's energy was checked. On SiO₂ on strained Si₀.₇₅Ge₀.₂₅(001): The disorder of so small a cell leaves a built-in field of about 0.5 V/nm in the film, in HSE06, which shifts its levels with depth. The alloy's order has two planes of pure Si and two of half Ge in turn, which a trend with depth will follow. The three planes beside interface 2 have no Ge."}], "members": [{"member": "0%: a dangling bond on Si, backed by three Si, with Si", "note": "In HSE06 and r²SCAN H210 starts on Si4 alone, and not midway in a bond. In r²SCAN another route's start, with the reactants placed otherwise, lies 0.06 eV under this one's, so the barrier from there is that much higher. In r²SCAN another route's end, with the products placed otherwise, lies 0.43 eV under this one's, so the barrier from there is that much higher.", "HSE06": 0.88, "HISS": 1.08, "r²SCAN": 0.81}, {"member": "25%: a dangling bond on Si, backed by three Si, with Si₀.₇₅Ge₀.₂₅", "note": "In HSE06 and r²SCAN H210 starts on Si4 alone, and not midway in a bond. In r²SCAN another route's start, with the reactants placed otherwise, lies 0.06 eV under this one's, so the barrier from there is that much higher. In r²SCAN another route's end, with the products placed otherwise, lies 0.42 eV under this one's, so the barrier from there is that much higher.", "HSE06": 0.88, "HISS": 1.08, "r²SCAN": 0.8}], "agreement": {"margin": 0.05, "all methods": {"on_each_member's_sign": {"agree": 2, "disagree": 0}, "on_each_pair's_order": {"agree": 0, "disagree": 0, "too_close_to_tell": 1}}, "HISS against HSE06": {"on_each_member's_sign": {"agree": 2, "disagree": 0}, "on_each_pair's_order": {"agree": 0, "disagree": 0, "too_close_to_tell": 1}, "mean_difference": 0.2, "mean_absolute_difference_as_percent_of_the_mean_size": 22.7, "mean_absolute_difference_in_changes_between_members_as_percent_of_their_mean_size": null}, "r²SCAN against HSE06": {"on_each_member's_sign": {"agree": 2, "disagree": 0}, "on_each_pair's_order": {"agree": 0, "disagree": 0, "too_close_to_tell": 1}, "mean_difference": -0.075, "mean_absolute_difference_as_percent_of_the_mean_size": 8.5, "mean_absolute_difference_in_changes_between_members_as_percent_of_their_mean_size": null}}}, {"quantity": "the reverse barrier, in eV", "methods_and_checks": [{"for": ["0%: a dangling bond on Si, backed by three Si, with Si"], "about": "Plane-wave PAW DFT, with waves that fade out about a cutoff of 510 eV and end at 561, the one k-point (¼, ¼, ¼) and 0.01 eV of Gaussian smearing. A learned potential proposed each route, and r²SCAN and HSE06 each relaxed its ends and its elastic band, unless a member's note says otherwise. The other hybrids are single points on HSE06's path, and the other functionals on r²SCAN's. Each member has its own lowest route, so the partner atoms can differ, as well as what the series changes. A route has a start and an end. Each is this route's own local minimum, with the reactants or the products side by side, and their lowest form can lie well under it. A site alone was relaxed once from the clean stack's structure, with no search for lower forms. Against 10 measured activation energies of H₂'s reaction with dangling bonds and of the H's loss, with zero-point terms, HSE06 was 0.35 eV off on average (16% of their size). That missed our marks, but beat predicting no change between like cases. The others' mean misses were: HISS 0.36 eV (17%), r²SCAN 0.39 eV (18%). At the Si and Ge of a channel, its barriers counted from H₂ in the gas were on average 0.33 eV too low (21%), and its energies to free an H atom 0.48 eV too high (18%). Some of the measured barriers count from H₂ dissolved in the oxide, which could move that first error by 0.1 eV (6%) either way. Those are all in Si, SiGe, SiC or SiO₂, and no other material's, passivant's or step's energy was checked. For SiO₂ on Si(001) (model 3), the HSE06 barrier for holes from Si into amorphous SiO₂, as a mean over its interfaces, is 0.69 eV (15%) under the median of 4 laboratories' measurements. For SiO₂ on Si(001) (model 3), the HSE06 barrier for electrons from the valence edge of Si into amorphous SiO₂, as a mean over its interfaces, is 0.55 eV (13%) under the median of 2 laboratories' measurements. On SiO₂ on Si(001) (model 3): The disorder of so small a cell leaves a built-in field of about 0.5 V/nm in the film, in HSE06, which shifts its levels with depth."}, {"for": ["25%: a dangling bond on Si, backed by three Si, with Si₀.₇₅Ge₀.₂₅"], "about": "Plane-wave PAW DFT, with waves that fade out about a cutoff of 510 eV and end at 561, the one k-point (¼, ¼, ¼) and 0.01 eV of Gaussian smearing. A learned potential proposed each route, and r²SCAN and HSE06 each relaxed its ends and its elastic band, unless a member's note says otherwise. The other hybrids are single points on HSE06's path, and the other functionals on r²SCAN's. Each member has its own lowest route, so the partner atoms can differ, as well as what the series changes. A route has a start and an end. Each is this route's own local minimum, with the reactants or the products side by side, and their lowest form can lie well under it. A site alone was relaxed once from the clean stack's structure, with no search for lower forms. Against 10 measured activation energies of H₂'s reaction with dangling bonds and of the H's loss, with zero-point terms, HSE06 was 0.35 eV off on average (16% of their size). That missed our marks, but beat predicting no change between like cases. The others' mean misses were: HISS 0.36 eV (17%), r²SCAN 0.39 eV (18%). At the Si and Ge of a channel, its barriers counted from H₂ in the gas were on average 0.33 eV too low (21%), and its energies to free an H atom 0.48 eV too high (18%). Some of the measured barriers count from H₂ dissolved in the oxide, which could move that first error by 0.1 eV (6%) either way. Those are all in Si, SiGe, SiC or SiO₂, and no other material's, passivant's or step's energy was checked. On SiO₂ on strained Si₀.₇₅Ge₀.₂₅(001): The disorder of so small a cell leaves a built-in field of about 0.5 V/nm in the film, in HSE06, which shifts its levels with depth. The alloy's order has two planes of pure Si and two of half Ge in turn, which a trend with depth will follow. The three planes beside interface 2 have no Ge."}], "members": [{"member": "0%: a dangling bond on Si, backed by three Si, with Si", "note": "In HSE06 and r²SCAN H210 starts on Si4 alone, and not midway in a bond. In r²SCAN another route's start, with the reactants placed otherwise, lies 0.06 eV under this one's, so the barrier from there is that much higher. In r²SCAN another route's end, with the products placed otherwise, lies 0.43 eV under this one's, so the barrier from there is that much higher.", "HSE06": 0.49, "HISS": 0.62, "r²SCAN": 0.43}, {"member": "25%: a dangling bond on Si, backed by three Si, with Si₀.₇₅Ge₀.₂₅", "note": "In HSE06 and r²SCAN H210 starts on Si4 alone, and not midway in a bond. In r²SCAN another route's start, with the reactants placed otherwise, lies 0.06 eV under this one's, so the barrier from there is that much higher. In r²SCAN another route's end, with the products placed otherwise, lies 0.42 eV under this one's, so the barrier from there is that much higher.", "HSE06": 0.5, "HISS": 0.62, "r²SCAN": 0.43}], "agreement": {"margin": 0.05, "all methods": {"on_each_member's_sign": {"agree": 2, "disagree": 0}, "on_each_pair's_order": {"agree": 0, "disagree": 0, "too_close_to_tell": 1}}, "HISS against HSE06": {"on_each_member's_sign": {"agree": 2, "disagree": 0}, "on_each_pair's_order": {"agree": 0, "disagree": 0, "too_close_to_tell": 1}, "mean_difference": 0.125, "mean_absolute_difference_as_percent_of_the_mean_size": 25.3, "mean_absolute_difference_in_changes_between_members_as_percent_of_their_mean_size": null}, "r²SCAN against HSE06": {"on_each_member's_sign": {"agree": 2, "disagree": 0}, "on_each_pair's_order": {"agree": 0, "disagree": 0, "too_close_to_tell": 1}, "mean_difference": -0.065, "mean_absolute_difference_as_percent_of_the_mean_size": 13.1, "mean_absolute_difference_in_changes_between_members_as_percent_of_their_mean_size": null}}}, {"quantity": "the reaction energy, in eV", "methods_and_checks": [{"for": ["0%: a dangling bond on Si, backed by three Si, with Si"], "about": "Plane-wave PAW DFT, with waves that fade out about a cutoff of 510 eV and end at 561, the one k-point (¼, ¼, ¼) and 0.01 eV of Gaussian smearing. A learned potential proposed each route, and r²SCAN and HSE06 each relaxed its ends and its elastic band, unless a member's note says otherwise. The other hybrids are single points on HSE06's path, and the other functionals on r²SCAN's. Each member has its own lowest route, so the partner atoms can differ, as well as what the series changes. A route has a start and an end. Each is this route's own local minimum, with the reactants or the products side by side, and their lowest form can lie well under it. A site alone was relaxed once from the clean stack's structure, with no search for lower forms. Against 10 measured activation energies of H₂'s reaction with dangling bonds and of the H's loss, with zero-point terms, HSE06 was 0.35 eV off on average (16% of their size). That missed our marks, but beat predicting no change between like cases. The others' mean misses were: HISS 0.36 eV (17%), r²SCAN 0.39 eV (18%). At the Si and Ge of a channel, its barriers counted from H₂ in the gas were on average 0.33 eV too low (21%), and its energies to free an H atom 0.48 eV too high (18%). Some of the measured barriers count from H₂ dissolved in the oxide, which could move that first error by 0.1 eV (6%) either way. Those are all in Si, SiGe, SiC or SiO₂, and no other material's, passivant's or step's energy was checked. For SiO₂ on Si(001) (model 3), the HSE06 barrier for holes from Si into amorphous SiO₂, as a mean over its interfaces, is 0.69 eV (15%) under the median of 4 laboratories' measurements. For SiO₂ on Si(001) (model 3), the HSE06 barrier for electrons from the valence edge of Si into amorphous SiO₂, as a mean over its interfaces, is 0.55 eV (13%) under the median of 2 laboratories' measurements. On SiO₂ on Si(001) (model 3): The disorder of so small a cell leaves a built-in field of about 0.5 V/nm in the film, in HSE06, which shifts its levels with depth."}, {"for": ["25%: a dangling bond on Si, backed by three Si, with Si₀.₇₅Ge₀.₂₅"], "about": "Plane-wave PAW DFT, with waves that fade out about a cutoff of 510 eV and end at 561, the one k-point (¼, ¼, ¼) and 0.01 eV of Gaussian smearing. A learned potential proposed each route, and r²SCAN and HSE06 each relaxed its ends and its elastic band, unless a member's note says otherwise. The other hybrids are single points on HSE06's path, and the other functionals on r²SCAN's. Each member has its own lowest route, so the partner atoms can differ, as well as what the series changes. A route has a start and an end. Each is this route's own local minimum, with the reactants or the products side by side, and their lowest form can lie well under it. A site alone was relaxed once from the clean stack's structure, with no search for lower forms. Against 10 measured activation energies of H₂'s reaction with dangling bonds and of the H's loss, with zero-point terms, HSE06 was 0.35 eV off on average (16% of their size). That missed our marks, but beat predicting no change between like cases. The others' mean misses were: HISS 0.36 eV (17%), r²SCAN 0.39 eV (18%). At the Si and Ge of a channel, its barriers counted from H₂ in the gas were on average 0.33 eV too low (21%), and its energies to free an H atom 0.48 eV too high (18%). Some of the measured barriers count from H₂ dissolved in the oxide, which could move that first error by 0.1 eV (6%) either way. Those are all in Si, SiGe, SiC or SiO₂, and no other material's, passivant's or step's energy was checked. On SiO₂ on strained Si₀.₇₅Ge₀.₂₅(001): The disorder of so small a cell leaves a built-in field of about 0.5 V/nm in the film, in HSE06, which shifts its levels with depth. The alloy's order has two planes of pure Si and two of half Ge in turn, which a trend with depth will follow. The three planes beside interface 2 have no Ge."}], "members": [{"member": "0%: a dangling bond on Si, backed by three Si, with Si", "note": "In HSE06 and r²SCAN H210 starts on Si4 alone, and not midway in a bond. In r²SCAN another route's start, with the reactants placed otherwise, lies 0.06 eV under this one's, so the barrier from there is that much higher. In r²SCAN another route's end, with the products placed otherwise, lies 0.43 eV under this one's, so the barrier from there is that much higher.", "HSE06": 0.39, "HISS": 0.46, "r²SCAN": 0.38}, {"member": "25%: a dangling bond on Si, backed by three Si, with Si₀.₇₅Ge₀.₂₅", "note": "In HSE06 and r²SCAN H210 starts on Si4 alone, and not midway in a bond. In r²SCAN another route's start, with the reactants placed otherwise, lies 0.06 eV under this one's, so the barrier from there is that much higher. In r²SCAN another route's end, with the products placed otherwise, lies 0.42 eV under this one's, so the barrier from there is that much higher.", "HSE06": 0.38, "HISS": 0.45, "r²SCAN": 0.37}], "agreement": {"margin": 0.05, "all methods": {"on_each_member's_sign": {"agree": 2, "disagree": 0}, "on_each_pair's_order": {"agree": 0, "disagree": 0, "too_close_to_tell": 1}}, "HISS against HSE06": {"on_each_member's_sign": {"agree": 2, "disagree": 0}, "on_each_pair's_order": {"agree": 0, "disagree": 0, "too_close_to_tell": 1}, "mean_difference": 0.07, "mean_absolute_difference_as_percent_of_the_mean_size": 18.2, "mean_absolute_difference_in_changes_between_members_as_percent_of_their_mean_size": null}, "r²SCAN against HSE06": {"on_each_member's_sign": {"agree": 2, "disagree": 0}, "on_each_pair's_order": {"agree": 0, "disagree": 0, "too_close_to_tell": 1}, "mean_difference": -0.01, "mean_absolute_difference_as_percent_of_the_mean_size": 2.6, "mean_absolute_difference_in_changes_between_members_as_percent_of_their_mean_size": null}}}]}